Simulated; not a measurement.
{"material": "Ca(111) on PbF₂(111) (fluorite structure)", "family": "metal films on ceramics with which they would react", "design": {"metal": "Ca(111)", "substrate": "PbF2(111)"}, "interface": "Ca(111) on PbF₂(111) (fluorite structure)", "metal_structure": "fcc", "model": "A clean film on a clean face, at 0 K. It is strained to a common cell with at least six of its atoms to a layer, and never to a smaller one or a multiple of that, even where the two lattices match, so it usually meets the face at many different sites. The work of adhesion is the work to part them, or twice the metal's surface energy if that is less. The contact angle follows from it by the Young–Dupré equation.", "method": "r²SCAN+rVV10 with PAW at 450 eV, in the DFT code. The learned potential PET-MAD searched for the face's reconstruction and the film's placing, and DFT relaxed the lowest that it found, with the ceramic's lower half held and the film's outer layers rigid. There is no dipole correction. Each material's crystal and surface energy, and an insulator's band edges, were calculated once beforehand, and aren't among this design's timed runs.", "check_against_measurements": {"summary": "This method failed its check. On 45 pairs that would react, changes in the work of adhesion were 1.3 J/m² from those of liquid drops, mostly read at second hand, where 0.45 was allowed and predicting none gives 0.94. Under half of the large changes had the right sign. The drops' works were divided by 0.78, for temperature. A real drop lies on the products of its reaction, while this film lies on the unreacted crystal. The angle was not scored, and the height and any barrier are unchecked.", "properties": {}}, "warnings": ["To fit the cell, the film is strained by over 7% in one direction, far more than a thick film would hold. The work to part is that strained film's, while the metal's surface energy, which sets the contact angle and caps the work of adhesion, is the unstrained one.", "There is no spin–orbit coupling, which weakens the bonds of metallic bismuth, and lowers the conduction edge of a compound of lead or bismuth."], "caution": "Some of these results are doubtful; see the notes after them.", "work_of_adhesion_J_per_m2": 1.12, "work_to_part_J_per_m2": 5.18, "work_to_part_before_sides_relax_J_per_m2": 15.61, "work_to_part_by_PET_MAD_J_per_m2": 3.48, "given_back_as_sides_relax_J_per_m2": {"film": 0.39, "ceramic": 10.04}, "contact_angle_degrees": 0, "metal_surface_energy_J_per_m2": 0.56, "ceramic_surface_energy_mean_of_both_faces_J_per_m2": 0.38, "first_layer_above_highest_ceramic_atom_angstrom": -2.65, "first_layer_to_nearest_ceramic_atom": {"Ca–F": {"least_angstrom": 2.11, "mean_angstrom": 2.21, "film_atoms": 9, "film_atoms_near_the_least": 9, "near_means_within_angstrom": 0.35}, "Ca–Pb": {"least_angstrom": 3.09, "mean_angstrom": 3.35, "film_atoms": 9, "film_atoms_near_the_least": 7, "near_means_within_angstrom": 0.35}}, "in_the_top_angstrom_of_a_cell_of_the_bare_face": "1 F and 1 Pb", "area_angstrom2": 120.2, "film_principal_strains": [0.0714, -0.0648], "angle_as_laid_between_film_shortest_in_plane_bond_and_face_shortest_repeat_degrees": 17.0, "k_mesh": [3, 3, 1], "electron_barrier_with_HSE06_edges_eV": 2.42, "ceramic_HSE06_gap_on_its_mesh_eV": 5.75, "barrier_range_over_the_middle_atoms_eV": 3.28, "barrier_definition": "The bulk's HSE06 conduction edge, lined up on the electrostatic potential at the slab's middle atoms, less the slab's r²SCAN+rVV10 Fermi level. The range is the span of those atoms' line-ups. That span is between single sites of a thin, relaxed slab, and isn't the mean's error. In 173 test designs the innermost atoms alone moved the mean by at most about 0.25 eV.", "bulk_HSE06_and_r2SCAN_edges_seconds_on_16_CPUs": 18, "crystals": ["PbF₂ is indexed in Fm-3m, with a = 5.891 Å, as DFT relaxed it. It started from the Crystallography Open Database's entry 9014557, which PET-MAD relaxed first."], "structure_relaxed_by_PET_MAD": {"cell_angstrom": [[-8.331, 7.215, 0.0], [-8.331, -7.215, 0.0], [0.0, 0.0, 31.276]], "elements": ["F", "F", "F", "F", "F", "F", "F", "F", "Pb", "Pb", "Pb", "Pb", "Pb", "Pb", "Pb", "Pb", "F", "F", "F", "F", "F", "F", "F", "F", "F", "F", "F", "F", "F", "F", "F", "F", "Pb", "Pb", "Pb", "Pb", "Pb", "Pb", "Pb", "Pb", "F", "F", "F", "F", "F", "F", "F", "F", "F", "F", "F", "F", "F", "F", "F", "F", "Pb", "Pb", "Pb", "Pb", "Pb", "Pb", "Pb", "Pb", "F", "F", "F", "F", "F", "F", "F", "F", "Ca", "Ca", "Ca", "Ca", "Ca", "Ca", "Ca", "Ca", "Ca", "Ca", "Ca", "Ca", "Ca", "Ca", "Ca", "Ca", "Ca", "Ca", "Ca", "Ca", "Ca", "Ca", "Ca", "Ca", "Ca", "Ca", "Ca", "Ca", "Ca", "Ca", "Ca", "Ca", "Ca", "Ca", "Ca", "Ca"], "positions_angstrom": [[-8.332, 2.404, 5.5], [-14.58, -1.204, 5.5], [-6.25, -1.204, 5.5], [-4.167, 2.404, 5.5], [-10.415, -1.204, 5.5], [-2.084, -1.204, 5.5], [-8.332, -4.811, 5.5], [-12.498, 2.404, 5.5], [-10.418, 1.2, 6.155], [-8.335, 4.807, 6.155], [-8.335, -2.408, 6.155], [-6.252, 1.2, 6.155], [-12.5, -2.408, 6.155], [-4.17, -2.408, 6.155], [-2.087, 1.2, 6.155], [-14.583, 1.2, 6.155], [-12.497, -0.001, 7.05], [-10.415, 3.606, 7.05], [-10.415, -3.608, 7.05], [-8.332, -0.001, 7.05], [-6.249, 3.606, 7.05], [-6.249, -3.608, 7.05], [-4.167, -0.001, 7.05], [-8.332, 7.213, 7.05], [-10.415, 1.201, 8.611], [-8.333, 4.808, 8.611], [-8.333, -2.406, 8.611], [-6.25, 1.201, 8.611], [-12.498, -2.406, 8.611], [-4.167, -2.406, 8.611], [-2.085, 1.201, 8.611], [-14.581, 1.201, 8.611], [-12.496, -0.0, 9.525], [-10.413, 3.607, 9.525], [-10.413, -3.607, 9.525], [-8.331, -0.0, 9.525], [-6.248, 3.607, 9.525], [-6.248, -3.607, 9.525], [-4.165, 0.0, 9.525], [0.0, 0.0, 9.525], [-8.309, 2.37, 10.083], [-14.606, -1.161, 10.675], [-6.218, -1.308, 10.464], [-4.108, 2.49, 9.965], [-10.503, -1.003, 10.756], [-2.053, -1.188, 10.104], [-8.353, -4.81, 10.119], [-12.536, 2.289, 10.208], [-13.039, 0.415, 13.246], [-9.468, 3.495, 17.236], [-9.402, -1.646, 14.053], [-8.037, -0.095, 12.144], [-4.252, 4.999, 14.851], [-6.69, -3.127, 14.265], [-5.222, 0.99, 11.861], [-7.159, 8.133, 14.374], [-6.531, 1.164, 15.653], [-14.742, -1.366, 12.974], [-5.984, -0.818, 12.946], [-4.865, 2.84, 13.444], [-10.216, 0.11, 12.871], [-1.52, -1.085, 13.622], [-10.156, -5.235, 13.55], [-10.498, 3.285, 13.515], [-11.236, -0.252, 16.119], [-7.16, 5.696, 16.978], [-8.858, -1.2, 17.022], [-4.701, -1.395, 17.614], [-12.035, -2.907, 17.284], [-4.932, -3.523, 16.126], [-2.083, -0.356, 17.257], [-14.195, 0.969, 16.611], [-16.224, -3.215, 15.594], [-20.135, 1.222, 16.276], [-16.531, 0.564, 16.185], [-17.954, -6.071, 16.445], [-23.334, -2.056, 16.19], [-19.691, -2.498, 16.537], [-21.6, -8.236, 16.535], [-27.141, -2.492, 15.718], [-22.006, -5.025, 14.443], [-15.376, -1.451, 19.452], [-11.838, -3.229, 19.435], [-16.36, 2.54, 19.541], [-18.006, -4.005, 19.532], [-14.546, -5.665, 19.206], [-18.959, 0.023, 19.517], [-20.952, -6.091, 19.479], [-17.262, -8.115, 19.295], [-21.781, -2.262, 19.619], [-16.631, 0.212, 22.573], [-12.928, -1.391, 22.573], [-9.226, -2.994, 22.573], [-19.408, -2.193, 22.573], [-15.705, -3.796, 22.573], [-12.002, -5.399, 22.573], [-22.184, -4.598, 22.573], [-18.482, -6.201, 22.573], [-14.779, -7.804, 22.573], [-13.545, -3.529, 25.776], [-18.173, 2.083, 25.776], [-14.471, 0.479, 25.776], [-16.322, -5.934, 25.776], [-20.95, -0.322, 25.776], [-17.248, -1.926, 25.776], [-19.099, -8.338, 25.776], [-23.727, -2.727, 25.776], [-20.024, -4.33, 25.776]]}, "structure_relaxed_by_DFT": {"cell_angstrom": [[-8.331, 7.215, 0.0], [-8.331, -7.215, 0.0], [0.0, 0.0, 31.276]], "elements": ["F", "F", "F", "F", "F", "F", "F", "F", "Pb", "Pb", "Pb", "Pb", "Pb", "Pb", "Pb", "Pb", "F", "F", "F", "F", "F", "F", "F", "F", "F", "F", "F", "F", "F", "F", "F", "F", "Pb", "Pb", "Pb", "Pb", "Pb", "Pb", "Pb", "Pb", "F", "F", "F", "F", "F", "F", "F", "F", "F", "F", "F", "F", "F", "F", "F", "F", "Pb", "Pb", "Pb", "Pb", "Pb", "Pb", "Pb", "Pb", "F", "F", "F", "F", "F", "F", "F", "F", "Ca", "Ca", "Ca", "Ca", "Ca", "Ca", "Ca", "Ca", "Ca", "Ca", "Ca", "Ca", "Ca", "Ca", "Ca", "Ca", "Ca", "Ca", "Ca", "Ca", "Ca", "Ca", "Ca", "Ca", "Ca", "Ca", "Ca", "Ca", "Ca", "Ca", "Ca", "Ca", "Ca", "Ca", "Ca", "Ca"], "positions_angstrom": [[-8.332, 2.404, 5.5], [-14.58, -1.204, 5.5], [-6.25, -1.204, 5.5], [-4.167, 2.404, 5.5], [-10.415, -1.204, 5.5], [-2.084, -1.204, 5.5], [-8.332, -4.811, 5.5], [-12.498, 2.404, 5.5], [-10.418, 1.2, 6.155], [-8.335, 4.807, 6.155], [-8.335, -2.408, 6.155], [-6.252, 1.2, 6.155], [-12.5, -2.408, 6.155], [-4.17, -2.408, 6.155], [-2.087, 1.2, 6.155], [-14.583, 1.2, 6.155], [-12.497, -0.001, 7.05], [-10.415, 3.606, 7.05], [-10.415, -3.608, 7.05], [-8.332, -0.001, 7.05], [-6.249, 3.606, 7.05], [-6.249, -3.608, 7.05], [-4.167, -0.001, 7.05], [-8.332, 7.213, 7.05], [-10.415, 1.201, 8.611], [-8.333, 4.808, 8.611], [-8.333, -2.406, 8.611], [-6.25, 1.201, 8.611], [-12.498, -2.406, 8.611], [-4.167, -2.406, 8.611], [-2.085, 1.201, 8.611], [-14.581, 1.201, 8.611], [-12.496, 0.0, 9.525], [-10.413, 3.607, 9.525], [-10.413, -3.607, 9.525], [-8.331, 0.0, 9.525], [-6.248, 3.607, 9.525], [-6.248, -3.607, 9.525], [-4.165, 0.0, 9.525], [0.0, 0.0, 9.525], [-9.08, 1.959, 11.036], [-14.559, -1.262, 9.737], [-6.334, -1.278, 10.268], [-4.208, 2.474, 10.091], [-10.329, -1.188, 10.151], [-2.139, -1.216, 9.985], [-8.313, -4.706, 10.071], [-12.369, 2.314, 10.489], [-11.549, -0.044, 16.143], [-9.207, 2.238, 16.541], [-9.8, -1.872, 14.683], [-8.729, 1.188, 14.04], [-2.279, 3.088, 15.994], [-6.319, -3.868, 15.584], [-3.924, 0.272, 12.319], [-6.179, 7.733, 17.07], [-5.27, 1.425, 16.004], [-13.895, -0.972, 13.115], [-6.244, 0.346, 13.054], [-4.911, 3.125, 13.142], [-10.959, 1.502, 12.425], [-0.342, -1.887, 12.396], [-7.945, -6.17, 13.05], [-11.476, 4.24, 13.48], [-9.519, 0.072, 18.074], [-7.721, 4.504, 16.555], [-7.806, -1.782, 16.475], [-3.865, -2.009, 17.459], [-10.412, -2.182, 17.622], [-3.811, -4.672, 17.15], [-1.56, -0.97, 16.501], [-12.948, -2.187, 17.475], [-16.097, -4.192, 14.774], [-19.387, 0.254, 14.059], [-16.099, -0.609, 15.82], [-17.534, -7.227, 15.785], [-22.203, -1.787, 15.859], [-18.848, -3.181, 16.41], [-20.208, -9.502, 15.436], [-25.233, -3.7, 15.247], [-21.562, -5.651, 15.396], [-14.807, -2.808, 18.478], [-11.178, -4.244, 18.154], [-15.59, 1.324, 18.88], [-17.425, -5.166, 18.91], [-13.906, -6.597, 19.038], [-18.798, -0.76, 18.667], [-20.139, -7.659, 18.399], [-16.757, -9.113, 18.726], [-21.118, -3.552, 19.006], [-16.048, -0.932, 21.93], [-12.345, -2.535, 21.93], [-8.642, -4.138, 21.93], [-18.824, -3.336, 21.93], [-15.122, -4.94, 21.93], [-11.419, -6.543, 21.93], [-21.601, -5.741, 21.93], [-17.899, -7.344, 21.93], [-14.196, -8.948, 21.93], [-12.962, -4.672, 25.134], [-17.59, 0.939, 25.134], [-13.888, -0.664, 25.134], [-15.739, -7.077, 25.134], [-20.367, -1.466, 25.134], [-16.664, -3.069, 25.134], [-18.516, -9.482, 25.134], [-23.144, -3.871, 25.134], [-19.441, -5.474, 25.134]]}, "work_of_adhesion_is_capped": "The calculated work to part is larger than the metal's own work of cohesion, so the work of adhesion is the latter. The work to part is the interface's, and a margin of under about 0.1 J/m² doesn't settle which would break first.", "notes_on_the_results": {"warnings": ["This interface has reacted: the film has pulled 1 Pb out of place, breaking each one's shortest bond to the ceramic. So these works are not those of an intact interface.", "The first layer's atoms have moved sideways against one another by 0.5 Å in rms, so that layer has turned or rearranged under the rest of the film, and the results are for that structure. In PET-MAD this placing takes 3.48 J/m² to part, against a median of 3.02 for all 16.", "The ceramic's top, from which the height is taken, is at its highest F, and 4.52 Å above the bare face's. Of the atoms in its outer 1 Å, 15 of 15 F have risen by 2.04 to 5.07 Å, 6 of 8 Pb have risen by 0.16 to 3.11 Å and 2 of 8 Pb have sunk by 0.47 to 0.50 Å.", "Relaxed from where they part, the two sides would give 5.81 J/m². The work to part is less, since a side lies lower when it's relaxed as it was first made.", "The ceramic itself would cleave for less than the work of adhesion, at 0.75 J/m².", "In every placing that PET-MAD tried, some atom left its layer, so this interface is not abrupt.", "By PET-MAD's energies of known phases, these two would react, by 1.28 eV an atom. This is their contact before any new phase has grown."]}, "run_times": ["search of a film's placings with PET-MAD (108 atoms): 244 s on 16 vCPUs (Intel Xeon).", "r²SCAN+rVV10 relaxation of a slab, 11 runs (36 to 108 atoms): 39 to 4,874 s each on 16 vCPUs (AMD EPYC, Intel Xeon).", "r²SCAN+rVV10 levels of a slab (108 atoms): 273 s on 16 vCPUs (Intel Xeon)."]}